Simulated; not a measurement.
{"material": "NiAl(110) on ScB₂(10−11) (aluminium diboride structure)", "family": "metal films on borides", "design": {"metal": "NiAl(110)", "substrate": "ScB2(10-11)"}, "interface": "NiAl(110) on ScB₂(10−11) (aluminium diboride structure)", "metal_structure": "caesium chloride", "model": "A clean film on a clean face, at 0 K. It is strained to a common cell with at least six of its atoms to a layer, and never to a smaller one or a multiple of that, even where the two lattices match, so it usually meets the face at many different sites. The work of adhesion is the work to part them, or twice the metal's surface energy if that is less. The contact angle follows from it by the Young–Dupré equation.", "method": "r²SCAN+rVV10 with PAW at 450 eV, in the DFT code. The learned potential PET-MAD searched for the face's reconstruction and the film's placing, and DFT relaxed the lowest that it found, with the ceramic's lower half held and the film's outer layers rigid. There is no dipole correction. Each material's crystal and surface energy, and an insulator's band edges, were calculated once beforehand, and aren't among this design's timed runs.", "check_against_measurements": {"summary": "The work of adhesion was compared with published wetting, mostly read at second hand (Samsonov 1973, Passerone 2006 and 2007, and others). Nearly all is of liquid drops, whose works were divided by 0.78, the median ratio of the liquids' measured tensions to the calculated surface energies. On 18 pairs, changes were 1.21 J/m² off, against 1.36 for predicting none. All 18 were calculated to wet fully, though 13 were measured at over 90°, perhaps on oxidised faces. Each value is then twice the metal's surface energy, whatever the substrate. With one disputed pair, Cu on TiB₂, the method is no better than predicting no change. The height is unchecked. Those pairs are all on TiB₂, ZrB₂ and HfB₂, so the other borides are unchecked, as are films of Sb, Bi and compounds.", "properties": {"work of adhesion": {"bar": "missed, with an error in a change of 1.21 J/m² where at most 0.45 was allowed, and 55% of signs right where 80% were needed", "least_change_taken_as_resolved": "1.3 J/m²"}}}, "warnings": ["The film is perfectly ordered, and none of its elements is let gather at a face. Its contact angle is only formal."], "work_of_adhesion_J_per_m2": 2.93, "work_to_part_J_per_m2": 2.93, "work_to_part_before_sides_relax_J_per_m2": 3.89, "work_to_part_by_PET_MAD_J_per_m2": 2.57, "given_back_as_sides_relax_J_per_m2": {"film": 0.66, "ceramic": 0.3}, "contact_angle_degrees": 62, "metal_surface_energy_J_per_m2": 2.0, "ceramic_surface_energy_mean_of_both_faces_J_per_m2": 2.68, "first_layer_above_highest_ceramic_atom_angstrom": 1.83, "first_layer_to_nearest_ceramic_atom": {"Al–B": {"least_angstrom": 2.22, "mean_angstrom": 2.32, "film_atoms": 5, "film_atoms_near_the_least": 5, "near_means_within_angstrom": 0.35}, "Al–Sc": {"least_angstrom": 2.79, "mean_angstrom": 2.91, "film_atoms": 5, "film_atoms_near_the_least": 5, "near_means_within_angstrom": 0.35}, "Ni–B": {"least_angstrom": 2.03, "mean_angstrom": 2.5, "film_atoms": 5, "film_atoms_near_the_least": 2, "near_means_within_angstrom": 0.35}, "Ni–Sc": {"least_angstrom": 2.54, "mean_angstrom": 2.66, "film_atoms": 5, "film_atoms_near_the_least": 5, "near_means_within_angstrom": 0.35}}, "in_the_top_angstrom_of_a_cell_of_the_bare_face": "2 B and 1 Sc", "area_angstrom2": 55.8, "film_principal_strains": [0.0393, -0.0694], "angle_as_laid_between_film_shortest_in_plane_bond_and_face_shortest_repeat_degrees": 33.2, "k_mesh": [5, 2, 1], "crystals": ["ScB₂ is indexed in P6/mmm, with a = 3.139 Å, c = 3.518 Å, as DFT relaxed it. It started from the Crystallography Open Database's entry 1510831, which PET-MAD relaxed first.", "NiAl is indexed in Pm-3m, with a = 2.857 Å, as DFT relaxed it. It started from the Crystallography Open Database's entry 9008802, which PET-MAD relaxed first."], "structure_relaxed_by_PET_MAD": {"cell_angstrom": [[-3.67, -2.96, 0.0], [7.85, -8.881, 0.0], [0.0, 0.0, 25.984]], "elements": ["B", "B", "B", "B", "Sc", "Sc", "Sc", "Sc", "B", "B", "B", "B", "B", "B", "B", "B", "Sc", "Sc", "Sc", "Sc", "B", "B", "B", "B", "B", "B", "B", "B", "Sc", "Sc", "Sc", "Sc", "B", "B", "B", "B", "B", "B", "B", "B", "Sc", "Sc", "Sc", "Sc", "B", "B", "B", "B", "Al", "Al", "Al", "Al", "Al", "Ni", "Ni", "Ni", "Ni", "Ni", "Al", "Al", "Al", "Al", "Al", "Ni", "Ni", "Ni", "Ni", "Ni", "Al", "Al", "Al", "Al", "Al", "Ni", "Ni", "Ni", "Ni", "Ni", "Al", "Al", "Al", "Al", "Al", "Ni", "Ni", "Ni", "Ni", "Ni"], "positions_angstrom": [[2.814, -5.664, 5.5], [1.769, -2.703, 5.5], [-2.946, -2.703, 5.5], [3.859, -8.624, 5.5], [1.554, -7.773, 5.573], [0.509, -4.813, 5.573], [-0.536, -1.853, 5.573], [6.269, -7.773, 5.573], [2.836, -3.991, 5.987], [-1.879, -3.991, 5.987], [4.926, -9.912, 5.987], [3.881, -6.952, 5.987], [0.282, -6.558, 7.416], [-0.763, -3.598, 7.416], [6.042, -9.518, 7.416], [4.997, -6.558, 7.416], [2.605, -5.739, 7.844], [1.56, -2.778, 7.844], [-3.155, -2.778, 7.844], [3.65, -8.699, 7.844], [1.289, -7.868, 8.146], [0.244, -4.908, 8.146], [-0.801, -1.948, 8.146], [6.004, -7.868, 8.146], [2.314, -7.504, 9.575], [1.268, -4.545, 9.588], [0.231, -1.584, 9.627], [3.369, -10.466, 9.616], [-0.05, -6.675, 9.936], [-1.081, -3.712, 9.952], [5.72, -9.636, 9.998], [4.671, -6.672, 9.94], [2.294, -5.843, 10.281], [1.257, -2.892, 10.32], [-3.446, -2.894, 10.361], [3.341, -8.798, 10.313], [3.314, -5.474, 11.704], [-1.363, -5.502, 11.725], [-2.358, -2.522, 11.795], [4.381, -8.412, 11.766], [2.023, -7.566, 12.018], [0.985, -4.689, 12.085], [-0.022, -1.679, 12.19], [3.062, -10.52, 12.098], [-0.322, -6.826, 12.422], [-1.311, -3.878, 12.405], [5.344, -9.744, 12.509], [4.382, -6.722, 12.37], [2.393, -14.654, 14.301], [6.368, -14.573, 14.058], [7.085, -17.503, 14.016], [9.816, -17.944, 14.388], [2.471, -11.942, 14.467], [4.173, -10.336, 14.55], [4.382, -13.289, 14.78], [4.379, -15.873, 14.47], [8.574, -15.592, 14.318], [8.202, -19.814, 13.895], [4.266, -11.719, 16.526], [4.417, -14.741, 16.552], [8.158, -14.624, 16.437], [8.286, -17.58, 16.494], [8.317, -20.598, 16.394], [2.424, -13.233, 16.518], [6.23, -13.215, 16.487], [6.388, -16.208, 16.155], [6.457, -19.059, 16.301], [10.161, -19.147, 16.479], [2.494, -14.691, 18.464], [6.266, -14.691, 18.464], [6.368, -17.651, 18.464], [10.14, -17.651, 18.464], [2.392, -11.73, 18.464], [4.227, -10.25, 18.464], [4.329, -13.21, 18.464], [4.431, -16.171, 18.464], [8.203, -16.171, 18.464], [8.305, -19.131, 18.464], [4.278, -11.73, 20.484], [4.38, -14.691, 20.484], [8.152, -14.691, 20.484], [8.254, -17.651, 20.484], [8.356, -20.611, 20.484], [2.443, -13.21, 20.484], [6.215, -13.21, 20.484], [6.317, -16.171, 20.484], [6.419, -19.131, 20.484], [10.191, -19.131, 20.484]]}, "structure_relaxed_by_DFT": {"cell_angstrom": [[-3.67, -2.96, 0.0], [7.85, -8.881, 0.0], [0.0, 0.0, 25.984]], "elements": ["B", "B", "B", "B", "Sc", "Sc", "Sc", "Sc", "B", "B", "B", "B", "B", "B", "B", "B", "Sc", "Sc", "Sc", "Sc", "B", "B", "B", "B", "B", "B", "B", "B", "Sc", "Sc", "Sc", "Sc", "B", "B", "B", "B", "B", "B", "B", "B", "Sc", "Sc", "Sc", "Sc", "B", "B", "B", "B", "Al", "Al", "Al", "Al", "Al", "Ni", "Ni", "Ni", "Ni", "Ni", "Al", "Al", "Al", "Al", "Al", "Ni", "Ni", "Ni", "Ni", "Ni", "Al", "Al", "Al", "Al", "Al", "Ni", "Ni", "Ni", "Ni", "Ni", "Al", "Al", "Al", "Al", "Al", "Ni", "Ni", "Ni", "Ni", "Ni"], "positions_angstrom": [[2.814, -5.664, 5.5], [1.769, -2.703, 5.5], [-2.946, -2.703, 5.5], [3.859, -8.624, 5.5], [1.554, -7.773, 5.573], [0.509, -4.813, 5.573], [-0.536, -1.853, 5.573], [6.269, -7.773, 5.573], [2.836, -3.991, 5.987], [-1.879, -3.991, 5.987], [4.926, -9.912, 5.987], [3.881, -6.952, 5.987], [0.282, -6.558, 7.416], [-0.763, -3.598, 7.416], [6.042, -9.518, 7.416], [4.997, -6.558, 7.416], [2.605, -5.739, 7.844], [1.56, -2.778, 7.844], [-3.155, -2.778, 7.844], [3.65, -8.699, 7.844], [1.289, -7.868, 8.146], [0.244, -4.908, 8.146], [-0.801, -1.948, 8.146], [6.004, -7.868, 8.146], [2.325, -7.497, 9.56], [1.279, -4.537, 9.573], [0.239, -1.58, 9.614], [3.38, -10.46, 9.607], [-0.034, -6.666, 9.918], [-1.064, -3.704, 9.935], [5.736, -9.628, 9.976], [4.687, -6.662, 9.918], [2.303, -5.836, 10.274], [1.266, -2.887, 10.312], [-3.438, -2.883, 10.356], [3.356, -8.783, 10.294], [3.356, -5.452, 11.671], [-1.334, -5.495, 11.7], [-2.336, -2.501, 11.754], [4.41, -8.388, 11.718], [2.059, -7.55, 12.009], [1.014, -4.676, 12.083], [-0.002, -1.68, 12.184], [3.088, -10.498, 12.095], [-0.295, -6.791, 12.375], [-1.279, -3.852, 12.361], [5.384, -9.708, 12.456], [4.419, -6.709, 12.343], [2.364, -14.694, 14.271], [6.388, -14.535, 14.043], [7.143, -17.498, 13.975], [9.832, -17.939, 14.355], [2.475, -11.964, 14.441], [4.169, -10.346, 14.529], [4.347, -13.324, 14.761], [4.399, -15.852, 14.407], [8.6, -15.54, 14.244], [8.233, -19.824, 13.879], [4.266, -11.736, 16.486], [4.438, -14.781, 16.516], [8.162, -14.642, 16.399], [8.294, -17.597, 16.464], [8.32, -20.618, 16.36], [2.437, -13.264, 16.491], [6.23, -13.221, 16.442], [6.402, -16.235, 16.015], [6.469, -19.067, 16.234], [10.16, -19.165, 16.434], [2.495, -14.711, 18.423], [6.267, -14.711, 18.423], [6.369, -17.671, 18.423], [10.141, -17.671, 18.423], [2.393, -11.75, 18.423], [4.228, -10.27, 18.423], [4.33, -13.231, 18.423], [4.432, -16.191, 18.423], [8.204, -16.191, 18.423], [8.306, -19.151, 18.423], [4.279, -11.75, 20.443], [4.381, -14.711, 20.443], [8.153, -14.711, 20.443], [8.255, -17.671, 20.443], [8.357, -20.631, 20.443], [2.444, -13.231, 20.443], [6.216, -13.231, 20.443], [6.318, -16.191, 20.443], [6.42, -19.151, 20.443], [10.192, -19.151, 20.443]]}, "notes_on_the_results": {"warnings": ["The ceramic's top, from which the height is taken, is at its highest B, and 0.22 Å above the bare face's. Of the atoms in its outer 1 Å, 4 of 8 B have risen by 0.11 to 0.22 Å and 1 of 4 Sc has sunk by 0.16 Å. The rest have kept their heights within 0.1 Å."]}, "run_times": ["search of a film's placings with PET-MAD (88 atoms): 130 s on 16 vCPUs (AMD EPYC).", "r²SCAN+rVV10 relaxation of a slab, 5 runs (40 to 88 atoms): 35 to 276 s each on 16 vCPUs (AMD EPYC, Intel Xeon)."]}